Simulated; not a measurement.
{"formula": "BaIn2As2O7", "space_group": "R32", "property": "relaxed structure and formation energy", "method": {"name": "r²SCAN", "program": "dft", "known_error": "On oxides and halides in our tests, it missed measured formation enthalpies by 0.07 eV per atom and volumes by 1% on average. Its competing phases and elements may have used any of our builds. Put on one zero, their energies agreed within 0.13 meV per atom in nine of ten, but about one magnetic run in fifty ended in another state."}, "notes": ["A learned potential took the relaxation's first steps, and DFT finished it. No distortion of lower symmetry was looked for, except any that an order of spins or orbitals brings, so the crystal may be unstable against one.", "The hull is built from a list of measured and predicted phases of these elements, in the same method. Most of those were relaxed by a learned potential and then loosely by DFT, which in a few left the potential's cell as it was.", "A label such as O1 counts that element's sites, in the structure's order.", "The formation energy is relative to bcc Ba, tetragonal In, black As (not its usual form) and O₂ molecules.", "Our list of phases has no other structure of this formula, so none was compared.", "The gap in r²SCAN is typically 20 to 30% too narrow, by our tests."], "structure": {"cell": {"a": 5.569, "c": 26.975}, "sites": [["Ba", "3a", 0, 0, 0], ["In", "6c", 0, 0, 0.4275], ["As", "6c", 0, 0, 0.2388], ["O", "3b", 0, 0, 0.5], ["O", "18f", 0.0423, 0.2964, 0.2716]], "relaxed_in": "r²SCAN", "before_relaxation": {"source": "a calculated one from the Open Quantum Materials Database", "space_group": "R32", "cell": {"a": 5.579, "c": 26.083}, "sites": [["Ba", "3a", 0, 0, 0], ["In", "6c", 0, 0, 0.4249], ["As", "6c", 0, 0, 0.2351], ["O", "3b", 0, 0, 0.5], ["O", "18f", 0.0286, 0.2907, 0.2709]]}}, "values": {"formation_energy_eV_per_atom": -1.783, "energy_above_hull_meV_per_atom": 138, "cohesive_energy_eV_per_atom": 4.49, "band_gap_eV": 3.48, "gap_is_direct": true, "least_direct_gap_eV": 3.48, "density_g_per_cm3": 4.32, "volume_Å3_per_atom": 20.12, "magnetic_order": "none", "dimensions_of_bonding": 3, "is_polar": false, "nearest_neighbours_Å": {"As–O": 1.78, "In–O": 1.96, "Ba–O": 2.76}, "neighbours": {"Ba": "6 O at 2.76 Å [BaO₆ trigonal prism]", "In": "4 O (1 at 1.96 and 3 at 2.07 Å) [InO₄ tetrahedron, angles 103 to 115°]", "As": "3 O at 1.78 Å [AsO₃ trigonal pyramid]", "O1": "2 In at 1.96 Å (180° apart)", "O2": "1 As at 1.78 Å, 1 In at 2.07 Å (As–O–In 113°) and 1 Ba at 2.76 Å"}, "shortest_distances_of_other_pairs_Å": {"In–In": 3.91}, "lowest_mixture_of_other_formulas": [{"formula": "In2O3", "space_group": "Ia-3", "share_of_atoms": 0.417, "formation_energy_eV_per_atom": -1.851, "structure_is_from": "the Materials Project"}, {"formula": "Ba2As6O11", "space_group": "P-1", "share_of_atoms": 0.372, "formation_energy_eV_per_atom": -1.792, "structure_is_from": "the Materials Project"}, {"formula": "Ba3(AsO4)2", "space_group": "R-3m", "share_of_atoms": 0.191, "formation_energy_eV_per_atom": -2.524, "structure_is_from": "the Materials Project"}, {"formula": "As", "share_of_atoms": 0.02}], "energy_above_that_mixture_meV_per_atom": 138}, "notes_on_the_results": {"notes": ["Through its 6 O, Ba shares corners with 6 In and 6 As. Through its 4 O, In shares corners with 3 Ba, 1 In (In–O–In 180°) and 3 As. Through its 3 O, As shares corners with 3 Ba and 3 In.", "No moments survive from a start with parallel spins.", "The band gap is direct, at Γ. The valence bands are as high at the zone-boundary point k = (0.5, 0, 0.5), to within 0.01 eV. Here k is in the reciprocal axes of the conventional cell."]}, "run_times": {"relaxation_and_ground_state": ["The learned potential PET-MAD, first guess at the structure, which DFT may not use (12 atoms): 10 s on 4 vCPUs (Intel Xeon).", "r²SCAN single point, 2 runs (12 atoms): 13 s (32 k-points, spin-polarised) and 14 s (196 k-points) on 4 vCPUs (AMD EPYC).", "r²SCAN relaxation (12 atoms, 32 k-points, 6 steps): 17 s on 4 vCPUs (AMD EPYC).", "r²SCAN single point with band energies, 2 runs (12 atoms, 32 k-points): 10 s (bands at 8 k-points) and 15 s (bands at 36 k-points) on 4 vCPUs (AMD EPYC).", "Together these used 5.3 vCPU-minutes."]}}